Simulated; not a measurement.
{"formula": "Ra2CuSi2O7", "space_group": "P-42_1m", "property": "a calculation that gave no result", "of": {"calculation": "magnetocrystalline anisotropy", "settings": {"functional": "r2SCAN", "self-consistent": false}}, "method": {"name": "magnetocrystalline anisotropy, for the crystal as relaxed in r²SCAN+U (U = 3 eV on Cu)", "program": "dft"}, "notes": ["The remaining notes are on the crystal's structure and ground state.", "Nearly all the compounds of Ra from which the hull is built are copies of like elements' compounds, so a missing competing phase is likelier than usual.", "In our tests on ten oxides and oxychlorides of divalent Cu, the gap in r²SCAN with a U missed measured ones by 0.4 eV on average, and was from 1.0 too narrow to 0.4 too wide.", "r²SCAN+U can choose the wrong magnetic order, or give one to a crystal that really has none."], "caution": "The crystal's structure or ground state is in some doubt; see the notes after the results.", "structure": {"cell": {"a": 8.407, "c": 5.444}, "sites": [["Ra", "4e", 0.1674, 0.6674, 0.491], ["Cu", "2a", 0, 0, 0], ["Si", "4e", 0.3664, 0.8664, 0.0215], ["O", "2c", 0, 0.5, 0.8792], ["O", "4e", 0.3659, 0.8659, 0.7271], ["O", "8f", 0.0778, 0.199, 0.8528]], "relaxed_in": "r²SCAN+U (U = 3 eV on Cu)", "starting_structure": "a guess, made by putting other elements into another crystal's structure, with its cell estimated from like compounds, by learned potentials and a fit to DFT's volumes"}, "ground_state": {"method": "r²SCAN+U", "program": "dft", "energy_above_hull_meV_per_atom": 18, "magnetic_order": "antiferromagnetic"}, "notes_on_the_results": {"notes": ["The anisotropy is not settled, since the spins' response to spin–orbit coupling could not be solved in second variation. Self-consistent runs, which don't need that response, weren't made.", "The remaining notes are on the crystal's structure and ground state.", "Another structure of this formula, one built by analogy with a form of Ba₂CuSi₂O₇, in space group C2/c, lies 8 meV per atom below the crystal."]}, "run_times": {"this_calculation": ["r²SCAN single point with force-theorem magnetic anisotropy, stopped by an error (24 atoms, 45 k-points, spin-polarised): 70 s on 16 vCPUs (Intel Xeon).", "r²SCAN single point (24 atoms, 45 k-points, spin-polarised): 2.2 min on 4 vCPUs (Intel Xeon).", "pymatgen, Ewald sums of magnetic dipoles: 1 s on 4 vCPUs (AMD EPYC).", "Together these used 27 vCPU-minutes."]}}